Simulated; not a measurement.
{"formula": "Cs2KNaSe2", "space_group": "Ibam", "property": "electric field gradients and quadrupole couplings", "method": {"name": "r²SCAN+rVV10", "program": "dft", "known_error": "In our tests on 74 crystals, 83 quadrupole couplings of various elements lay typically 10% from the measured ones, and within 25% four times in five, though small ones can be far off."}, "notes": ["The gradients are for atoms at rest. Vzz is the tensor's principal value of largest size. A coupling is the size of eQVzz/h, for the isotope's tabulated quadrupole moment Q (Stone, IAEA, INDC(NDS)-0833, 2021).", "The remaining notes are on the crystal's structure and ground state.", "The gap in r²SCAN+rVV10 is typically 20 to 30% too narrow, by our tests."], "structure": {"cell": {"a": 7.313, "b": 16.366, "c": 7.18}, "sites": [["Cs", "8j", 0.2473, 0.3234, 0], ["K", "4a", 0, 0, 0.25], ["Na", "4b", 0.5, 0, 0.25], ["Se", "8j", 0.2251, 0.6048, 0]], "relaxed_in": "r²SCAN+rVV10", "starting_structure": "a calculated one from the Alexandria database"}, "values": {"sites": {"Cs": {"Vzz_1e21_V_per_m2": 4.55, "asymmetry": 0.41, "isotope": "133Cs", "quadrupole_coupling_size_MHz": 0.378, "highest_NQR_line_MHz": 0.08}, "K": {"Vzz_1e21_V_per_m2": -1.46, "asymmetry": 0.06, "isotope": "39K", "quadrupole_coupling_size_MHz": 2.12, "highest_NQR_line_MHz": 1.06}, "Na": {"Vzz_1e21_V_per_m2": -0.23, "asymmetry": 0.71, "Vzz_axis": "along c", "isotope": "23Na", "quadrupole_coupling_size_MHz": 0.588, "highest_NQR_line_MHz": 0.318}, "Se": {"Vzz_1e21_V_per_m2": 3.51, "asymmetry": 0.7}}}, "ground_state": {"method": "r²SCAN+rVV10", "program": "dft", "energy_above_hull_meV_per_atom": 21, "magnetic_order": "none"}, "run_times": {"this_property": ["r²SCAN+rVV10 single point with electric field gradients (12 atoms, 96 k-points): 33 s on 4 vCPUs (Intel Xeon)."]}}